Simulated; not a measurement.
{"formula": "MnP2O7", "space_group": "P-1", "property": "orbital make-up of the electronic states", "method": {"name": "r²SCAN+U (U = 1.7 eV on Mn), with Löwdin's projections of the states", "program": "our DFT code", "known_error": "In our tests on eleven compounds of Cr to Ni, VASP's U, which acts on other orbitals than our DFT code's, gave the d states 1 to 9 points more of the valence edge, in one made the lowest empty state another band's, and moved the d states' centre up by up to 0.4 eV and the anion's p down by up to 0.6 in the five where those were compared, while another choice of orbitals often changes a share by 10 to 60% of itself."}, "notes": ["Our DFT code projects the states on free atoms' orbitals, made orthogonal by Löwdin's method, and our own script averages over energy, so counts and shares are approximate.", "A shell's centre is the mean energy of the middle 80% of its filled states, over all its element's atoms, and its marks are the means around their 10% and 90% points. Its count includes its share of the bonds, so a formally empty shell has one too.", "What a shell has below the lowest energy that is counted, as in the 2s bands of N, O and F, is left out, so its count can be short.", "Energies are from the valence-band top, and states are counted down to −12 eV. A shell may have gaps between its marks, so its centre is a mean and needn't be a level. Weight in a distant band can pull a mark far out, and the centre too.", "The U lowers the filled states of the shell that it acts on and raises the empty ones, so these figures depend on its size.", "The shares of the highest filled and the lowest empty state are means over any states that are degenerate with them. Those within 0.3 eV can differ, since a flatter band nearby can outweigh that state.", "The rest of the states lies in shells that aren't named, such as most elements' outer s, or in no orbital, as between the atoms. Most metals' empty p shells aren't projected on, so their neighbours' counts and shares take in part of that weight.", "The remaining notes are on the crystal's structure and ground state.", "In our tests on oxides, the gap in r²SCAN with a U missed measured ones by 0.5 eV on average, and was about as often too wide as too narrow.", "r²SCAN+U can choose the wrong magnetic order, or give one to a crystal that really has none."], "values": {"filled_shells": {"Mn 3d": {"electrons_per_atom": 4.7, "centre_eV": -4.24, "lower_mark_eV": -6.7, "upper_mark_eV": -1.4}, "P 3p": {"electrons_per_atom": 1.1, "centre_eV": -5.43, "lower_mark_eV": -8.6, "upper_mark_eV": -2.1}, "O 2p": {"electrons_per_atom": 5.0, "centre_eV": -3.07, "lower_mark_eV": -7.0, "upper_mark_eV": -0.6}}, "shares_within_0.3_eV_of_the_valence_band_top_percent": {"O 2p": 96, "Mn 3d": 3, "the rest": 1}, "shares_within_0.3_eV_of_the_conduction_band_bottom_percent": {"Mn 3d": 56, "O 2p": 31, "P 3p": 2, "the rest": 11}, "shares_of_the_highest_filled_state_percent": {"O 2p": 95, "Mn 3d": 4, "the rest": 1}, "shares_of_the_lowest_empty_state_percent": {"Mn 3d": 57, "O 2p": 28, "P 3p": 3, "the rest": 13}}, "structure": {"cell": {"a": 4.684, "b": 6.744, "c": 7.778, "alpha": 91.31, "beta": 92.82, "gamma": 105.45}, "sites": [["Mn", "1a", 0, 0, 0], ["Mn", "1h", 0.5, 0.5, 0.5], ["P", "2i", 0.0229, 0.6378, 0.2616], ["P", "2i", 0.3886, 0.7544, 0.8109], ["O", "2i", 0.1231, 0.8289, 0.1579], ["O", "2i", 0.1452, 0.3331, 0.5816], ["O", "2i", 0.1929, 0.534, 0.864], ["O", "2i", 0.2045, 0.9081, 0.8236], ["O", "2i", 0.2954, 0.5626, 0.3047], ["O", "2i", 0.3448, 0.2093, 0.0618], ["O", "2i", 0.4548, 0.7344, 0.622]], "relaxed_in": "r²SCAN+U (U = 1.7 eV on Mn)", "starting_structure": "a calculated one from the Materials Project"}, "ground_state": {"method": "r²SCAN+U", "program": "our DFT code", "energy_above_hull_meV_per_atom": 0, "magnetic_order": "antiferromagnetic"}, "run_times": {"this_property": ["Our DFT code, r²SCAN+U single point with density of states (40 atoms, 54 k-points, 432-point k-mesh for the density of states, spin-polarised): 4.1 min on 16 vCPUs (AMD EPYC)."]}}